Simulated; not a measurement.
{"formula": "Li2LaAtO6", "space_group": "R-3", "property": "electric field gradients and quadrupole couplings", "method": {"name": "r²SCAN", "program": "dft", "known_error": "In our tests on 74 crystals, 83 quadrupole couplings of various elements lay typically 10% from the measured ones, and within 25% four times in five, though small ones can be far off."}, "notes": ["The gradients are for atoms at rest. Vzz is the tensor's principal value of largest size. A coupling is the size of eQVzz/h, for the isotope's tabulated quadrupole moment Q (Stone, IAEA, INDC(NDS)-0833, 2021).", "Spin–orbit coupling is left out, which can move the gradients at and beside At. In our tests it moved some heavy elements' by next to nothing, and Bi's in Bi₂Se₃ by over half.", "We haven't compared a gradient at At with measurement, so the known error doesn't cover it.", "The remaining notes are on the crystal's structure and ground state.", "Nearly all the compounds of At from which the hull is built are copies of like elements' compounds, so a missing competing phase is likelier than usual.", "Spin–orbit coupling, left out unless a result names it, is strong in At. In our r²SCAN tests it raised four astatides' formation energies by 0.2 eV per At atom, lowered KAtF₄'s by as much, and narrowed the astatides' gaps by up to 0.9 eV.", "The gap in r²SCAN is typically 20 to 30% too narrow, by our tests."], "structure": {"cell": {"a": 5.296, "c": 16.483}, "sites": [["Li", "6c", 0, 0, 0.1959], ["La", "3a", 0, 0, 0], ["At", "3b", 0, 0, 0.5], ["O", "18f", 0.0072, 0.3137, 0.5682]], "relaxed_in": "r²SCAN", "starting_structure": "a guess, made by putting other elements into another crystal's structure, with its cell estimated from like compounds, by learned potentials and a fit to DFT's volumes"}, "values": {"sites": {"Li": {"Vzz_1e21_V_per_m2": 0.168, "asymmetry": 0.0, "isotope": "7Li", "quadrupole_coupling_size_MHz": 0.163, "highest_NQR_line_MHz": 0.081}, "La": {"Vzz_1e21_V_per_m2": -19.0, "asymmetry": 0.0, "Vzz_axis": "along c", "isotope": "139La", "quadrupole_coupling_size_MHz": 94.6, "highest_NQR_line_MHz": 20.3}, "At": {"Vzz_1e21_V_per_m2": 0.175, "asymmetry": 0.0}, "O": {"Vzz_1e21_V_per_m2": 14.3, "asymmetry": 0.06, "isotope": "17O", "quadrupole_coupling_size_MHz": 8.84, "highest_NQR_line_MHz": 2.65}}}, "ground_state": {"method": "r²SCAN", "program": "dft", "energy_above_hull_meV_per_atom": 41, "magnetic_order": "none"}, "run_times": {"this_property": ["r²SCAN single point with electric field gradients (10 atoms, 320 k-points): 18 s on 4 vCPUs (Intel Xeon)."]}}